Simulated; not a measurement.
{"formula": "UIClF", "space_group": "R3m", "property": "band gap", "method": {"name": "HSE06, without phonons or spin–orbit coupling", "program": "dft", "known_error": "We have no test on such magnets, and in our tests on four magnetic dioxides of actinides HSE06 missed the measured gap by 0.3 eV on average."}, "notes": ["Whether the gap is direct is judged in the zone of the magnetic cell, which is 4 times as large as the crystal's primitive cell and folds its bands.", "Spin–orbit coupling, which is left out, splits a partly filled f shell, and may change this gap markedly.", "The remaining notes are on the crystal's structure and ground state.", "A partly filled 5f shell has several states in r²SCAN, and a calculation can end in one that is up to 0.1 eV per atom above the lowest, with another gap and another ranking of the magnetic orders.", "The ground state's moments on uranium are the spins alone, without the orbital moments that spin–orbit coupling brings. The real moments on uranium, and their order, may be quite different, or they may vanish.", "r²SCAN puts the filled 5f levels of uranium too high and the empty ones too low, so the real gap may be much wider than r²SCAN's, as it was by 1.5 to 2 eV in our tests of three dioxides.", "r²SCAN+rVV10 can choose the wrong magnetic order, or give one to a crystal that really has none."], "values": {"band_gap_eV": 2.67, "gap_type": "direct", "least_direct_gap_eV": 2.67, "band_gap_with_spin_orbit_eV": null}, "structure": {"cell": {"a": 4.2, "c": 21.166}, "sites": [["U", "3a", 0, 0, 0], ["I", "3a", 0, 0, 0.4387], ["Cl", "3a", 0, 0, 0.2532], ["F", "3a", 0, 0, 0.6652]], "relaxed_in": "r²SCAN+rVV10", "starting_structure": "a calculated one from the Alexandria database"}, "ground_state": {"method": "r²SCAN+rVV10", "program": "dft", "energy_above_hull_meV_per_atom": 10, "band_gap_eV": 1.35, "band_gap_with_spin_orbit_eV": 1.22, "magnetic_order": "antiferromagnetic"}, "notes_on_the_results": {"notes": ["HSE06 with spin–orbit coupling isn't set up here for magnets. The change that the coupling makes in r²SCAN+rVV10 would leave a gap of 2.54 eV, but what it does to this partly filled shell there needn't hold in HSE06."]}, "run_times": {"this_property": ["HSE06 single point with band energies, 2 runs (16 atoms, 20 k-points, bands at 7 k-points, spin-polarised): 46 to 58 min each on 16 vCPUs (Intel Xeon).", "PBEsol+U single point, 2 runs (16 atoms, 6 k-points, spin-polarised): 29 s to 2.4 min each on 4 vCPUs (Intel Xeon).", "PBEsol+U search for the lowest filling of the orbitals (16 atoms, 6 k-points, spin-polarised, light settings): 3.9 min on 4 vCPUs (Intel Xeon).", "Together these used 28 vCPU-hours."]}}